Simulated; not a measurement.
{"formula": "RbK4Np3O12", "space_group": "I4/mmm", "property": "electric field gradients and quadrupole couplings", "method": {"name": "r²SCAN+U (U = 1 eV on Np)", "program": "dft", "known_error": "In our tests on 74 crystals, none a known magnet or with a U, 83 quadrupole couplings lay typically 10% from the measured ones, but small ones can be far off, and in four salts with nearly degenerate d orbitals Fe's Mössbauer splittings were mostly 1.6 to 3 times too large."}, "notes": ["The gradients are for atoms at rest. Vzz is the tensor's principal value of largest size. A coupling is the size of eQVzz/h, for the isotope's tabulated quadrupole moment Q (Stone, IAEA, INDC(NDS)-0833, 2021). A site's number counts its element's sites in the structure's order.", "Spin–orbit coupling is left out, which can move the gradients at and beside Np. In our tests it moved some heavy elements' by next to nothing, and Bi's in Bi₂Se₃ by over half.", "The gradients are those of the magnetic state, whose order, uneven filling of the orbitals or slight distortion can give a site a gradient or an asymmetry that the structure's symmetry forbids. Where it makes a site's atoms differ, the largest is given. An NQR line leaves out the hyperfine field of that order, which would split it.", "The remaining notes are on the crystal's structure and ground state.", "The ground state's moments on neptunium are the spins alone, without the orbital moments that spin–orbit coupling brings. The real moments on neptunium, and their order, may be quite different, or they may vanish.", "With spin–orbit coupling a gap in r²SCAN+U is usually too narrow, so it needn't be nearer the real one than the gap without.", "r²SCAN+U can choose the wrong magnetic order, or give one to a crystal that really has none.", "With a U, an order of the f orbitals can distort a crystal far more than it really does."], "caution": "The crystal's structure or ground state is in some doubt; see the notes after the results.", "values": {"sites": {"Rb": {"Vzz_1e21_V_per_m2": 0.61, "asymmetry": 0.0, "isotope": "87Rb", "quadrupole_coupling_size_MHz": 1.96, "highest_NQR_line_MHz": 0.981}, "K": {"Vzz_1e21_V_per_m2": 1.47, "asymmetry": 0.03, "Vzz_axis": "at 88° to its shortest bond (to O)", "isotope": "39K", "quadrupole_coupling_size_MHz": 2.15, "highest_NQR_line_MHz": 1.07}, "Np1": {"Vzz_1e21_V_per_m2": null}, "Np2": {"Vzz_1e21_V_per_m2": null}, "O1": {"Vzz_1e21_V_per_m2": 3.34, "asymmetry": 0.0, "isotope": "17O", "quadrupole_coupling_size_MHz": 2.07, "highest_NQR_line_MHz": 0.621}, "O2": {"Vzz_1e21_V_per_m2": 3.82, "asymmetry": 0.0, "isotope": "17O", "quadrupole_coupling_size_MHz": 2.36, "highest_NQR_line_MHz": 0.709}, "O3": {"Vzz_1e21_V_per_m2": 2.93, "asymmetry": 0.22, "isotope": "17O", "quadrupole_coupling_size_MHz": 1.81, "highest_NQR_line_MHz": 0.539}, "O4": {"Vzz_1e21_V_per_m2": 3.74, "asymmetry": 0.05, "isotope": "17O", "quadrupole_coupling_size_MHz": 2.31, "highest_NQR_line_MHz": 0.694}}}, "structure": {"cell": {"a": 8.778, "c": 8.763}, "sites": [["Rb", "2a", 0, 0, 0], ["K", "8f", 0.25, 0.25, 0.25], ["Np", "2b", 0, 0, 0.5], ["Np", "4c", 0, 0.5, 0], ["O", "4d", 0, 0.5, 0.25], ["O", "4e", 0, 0, 0.2909], ["O", "8i", 0.2913, 0, 0], ["O", "8j", 0.2578, 0.5, 0]], "relaxed_in": "r²SCAN+U (U = 1 eV on Np)", "starting_structure": "a calculated one from the Alexandria database"}, "ground_state": {"method": "r²SCAN+U", "program": "dft", "energy_above_hull_meV_per_atom": 38, "magnetic_order": "antiferromagnetic"}, "notes_on_the_results": {"notes": ["In 10²¹ V/m², Vzz comes out as +107 (asymmetry 0.00) at Np1 and +80.0 (asymmetry 0.22) at Np2. That isn't given as a value, since the f shell may be partly filled, and this calculation can't be relied on for which of its orbitals are filled.", "Among the atoms of K, Vzz lies along 4 different directions.", "The remaining notes are on the crystal's structure and ground state.", "The crystal's relaxation began in space group Im-3m with 20 atoms in the primitive cell, and didn't keep that symmetry.", "The electrons with a U may settle in several states, and this is the lowest that a search found in this cell."]}, "run_times": {"this_property": ["r²SCAN+U single point with electric field gradients (20 atoms, 5×5×5 k-mesh, spin-polarised): 37 s on 16 vCPUs (Intel Xeon)."]}}